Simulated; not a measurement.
{"formula": "Hf3ZrS8", "space_group": "R-3m", "property": "electronic permittivity and Born charges", "method": {"name": "HSE06 perturbation theory, with the ions held, on the structure from r²SCAN+rVV10", "program": "dft", "known_error": "In our tests of HSE06 on 19 crystals without moments, the electronic permittivity was typically 2% from the measured one, and at worst 35% too low."}, "notes": ["The indices and the reflectance, at normal incidence, hold well below the gap and above the vibrations, and the polarisability is by Clausius and Mossotti's relation. A single permittivity is a mean over directions, and the single index and the reflectance follow from the mean electronic permittivity. The principal indices are listed lowest first, and the birefringence is their spread.", "Tensors have x along a and y in the plane of a and b, and a Born tensor is that of the atom at its site's listed position, with a row for each direction of the field. An element's sites are numbered in the structure's order.", "The structure's stability wasn't tested in HSE06.", "The values leave out spin–orbit coupling.", "The remaining notes are on the crystal's structure and ground state.", "The gap in r²SCAN+rVV10 is typically 20 to 30% too narrow, by our tests."], "caution": "Some of these results are doubtful; see the notes after them.", "structure": {"cell": {"a": 7.289, "c": 18.011}, "sites": [["Hf", "9d", 0.5, 0, 0.5], ["Zr", "3b", 0, 0, 0.5], ["S", "6c", 0, 0, 0.2463], ["S", "18h", 0.1653, 0.8347, 0.0868]], "relaxed_in": "r²SCAN+rVV10", "starting_structure": "a calculated one from the Alexandria database"}, "values": {"electronic_permittivity": 6.76, "refractive_index": 2.6, "principal_refractive_indices": [2.073, 2.828, 2.828], "birefringence": 0.755, "reflectance_below_the_gap": 0.198, "electronic_polarisability_Å3_per_formula_unit": 43.4, "electronic_permittivity_tensor": [[8.0, 0, 0], [0, 8.0, 0], [0, 0, 4.3]], "born_charges_e": [{"site": "Hf", "mean": 4.9, "tensor": [[6.44, 0, 0], [0, 6.37, 0.03], [0, 0.02, 1.9]]}, {"site": "Zr", "mean": 5.18, "tensor": [[6.74, 0, 0], [0, 6.74, 0], [0, 0, 2.05]]}, {"site": "S1", "mean": -2.46, "tensor": [[-3.21, 0, 0], [0, -3.21, 0], [0, 0, -0.97]]}, {"site": "S2", "mean": -2.49, "tensor": [[-3.27, 0.03, 0], [0.03, -3.23, 0], [-0.01, 0.01, -0.97]]}]}, "ground_state": {"method": "r²SCAN+rVV10", "program": "dft", "energy_above_hull_meV_per_atom": 8, "magnetic_order": "none"}, "notes_on_the_results": {"notes": ["Where the gap without exact exchange is narrow or closed, as it is here, HSE06's electronic permittivity can be far off."]}, "run_times": {"this_property": ["HSE06 single point (12 atoms, 3×3×3 k-mesh): 11 s on 16 vCPUs (Intel Xeon).", "HSE06 DFPT permittivity and Born charges with their ground state (12 atoms, 3×3×3 k-mesh, further k-points of its own for the field's response): 2.5 min on 32 vCPUs (Intel Xeon).", "Together these used 81 vCPU-minutes."]}}